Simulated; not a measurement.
{"formula": "Ca3Pd4", "space_group": "R-3", "property": "electric field gradients and quadrupole couplings", "method": {"name": "r²SCAN", "program": "our DFT code", "known_error": "In our tests on 74 crystals, 83 quadrupole couplings of various elements lay typically 10% from the measured ones, and within 25% four times in five, though small ones can be far off."}, "notes": ["The gradients are for atoms at rest. Vzz is the tensor's principal value of largest size. A coupling is the size of eQVzz/h, for the isotope's tabulated quadrupole moment Q (Stone, IAEA, INDC(NDS)-0833, 2021). A site's number counts its element's sites in the structure's order."], "caution": "Some of these results are doubtful; see the notes after them.", "structure": {"cell": {"a": 13.177, "c": 5.759}, "sites": [["Ca", "18f", 0.0427, 0.2098, 0.2346], ["Pd", "3a", 0, 0, 0], ["Pd", "3b", 0, 0, 0.5], ["Pd", "18f", 0.0528, 0.2719, 0.7197]], "relaxed_in": "r²SCAN", "starting_structure": "a guess, made by putting other elements into another crystal's structure, and relaxing or resizing it with learned potentials"}, "values": {"sites": {"Ca": {"Vzz_1e21_V_per_m2": -1.28, "asymmetry": 0.56, "Vzz_axis": "at 22° to its shortest bond (to Pd)", "isotope": "43Ca", "quadrupole_coupling_size_MHz": 1.26, "highest_NQR_line_MHz": 0.261}, "Pd1": {"Vzz_1e21_V_per_m2": -11.2, "asymmetry": 0.0, "isotope": "105Pd", "quadrupole_coupling_size_MHz": 179, "highest_NQR_line_MHz": 53.7}, "Pd2": {"Vzz_1e21_V_per_m2": -8.27, "asymmetry": 0.0, "isotope": "105Pd", "quadrupole_coupling_size_MHz": 132, "highest_NQR_line_MHz": 39.6}, "Pd3": {"Vzz_1e21_V_per_m2": 2.64, "asymmetry": 0.33, "isotope": "105Pd", "quadrupole_coupling_size_MHz": 42.2, "highest_NQR_line_MHz": 12.4}}}, "ground_state": {"method": "r²SCAN", "program": "our DFT code", "energy_above_hull_meV_per_atom": 70, "magnetic_order": "none"}, "notes_on_the_results": {"notes": ["The gradient at Pd1, Pd2 and Pd3 is what is left of large parts that cancel. In our repeats of gradients over 0.3 × 10²¹ V/m² that passed our other checks, our DFT code's and VASP's sizes differed by over a quarter at 3 of 36 sites of Pd and 12 of 55 of Pt.", "At Pd1, Pd2 and Pd3, a coarser mesh of k-points may change the gradient by up to a quarter, or by 0.04 × 10²¹ V/m² where it is small."]}, "run_times": {"this_property": ["Our DFT code, r²SCAN single point with electric field gradients, 2 runs (14 atoms): 15 s (320 k-points) and 23 s (864 k-points) on 16 vCPUs."]}}